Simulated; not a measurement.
{"material": "amorphous Sc₀.₇Hf₀.₃O₁.₆₅ on GaN", "family": "amorphous insulators on GaN and silicon carbide", "design": {"channel": "GaN", "host": "Sc", "guest": "Hf", "share": 0.3, "nitrogen": 0}, "what": "one periodic stack of amorphous Sc₀.₇Hf₀.₃O₁.₆₅ and GaN(0001), with two interfaces", "formula": "Ga120Hf12Sc28H18N120O75", "method": "Quenched from the melt with the learned potential PET-MAD, and partly relaxed in r²SCAN with the channel's inner planes held. The barriers use this stack's line-up, HSE06 edges for the channel, and dielectric-dependent PBE0 edges for the vibrating glass. The channel is two mirrored halves, whose backs are capped with hydrogen and face each other across a gap.", "check_against_measurements": {"summary": "Barriers for holes were compared with 18 photoemission values from three groups, mostly of simple oxides on GaN. A change of insulator within one group's values was 0.63 eV off, against 1.03 eV for predicting no change, but among the metal oxides alone it was hardly better than predicting no change. Barriers for electrons failed the same check (1.6 eV off, no better than no change), and oxynitrides, the interface's own dipole and the other properties are unchecked.", "properties": {"barrier for holes": {"bar": "missed, with an error in a change of 0.63 eV, where 0.5 was allowed and predicting no change gives 1.03", "least_change_taken_as_resolved": "0.65 eV"}}, "failed": {"barrier for electrons": "an error in a change of 1.63 eV, against a bar of 0.50 and 1.60 for predicting no change"}}, "known_limit": "Against 12 measured cases on GaN and SiC, ten of this method's conduction edges were within about 0.8 eV, as often high as low. MgO's was about 3 eV too low, and that of an oxide of Al and Ti 1.5 eV too high. So a change in the barrier for electrons between insulators was no better than predicting none.", "caveats": ["By our own rule, a cell is partly crystallised if its cations' strongest Bragg peak is over half a perfect crystal's. Glassy ones have 0.15 to 0.4 of it, and some lie between.", "The hybrid's gaps of these glasses can miss those of real films by about 2 eV either way. Silica's is 9.9 eV against a measured 8.9 (Afanas'ev and Stesmans, 2000), and MgO's barriers on GaN are 2.3 eV for holes and 0.1 for electrons, against a measured 1.2 and 2.8 (Supardan and colleagues, 2019)."], "quench_ps": 13.8, "partly_crystallised": false, "strongest_bragg_peak_of_the_cations": 0.262, "barriers_ev": {"electrons": 1.361, "holes": 1.451}, "r2scan_gap_at_one_k_point_ev": 2.357, "largest_force_left_ev_angstrom": 0.051, "structure_from_learned_potential": {"lattice_angstrom": [[9.567, 5.524, 0.0], [-9.567, 5.524, 0.0], [0.0, 0.0, 44.296]], "sites_fractional": [["Ga", 0.0024, 0.4969, 0.6327], ["Ga", 0.1681, 0.8311, 0.6336], ["Ga", 0.0063, 0.0019, 0.6331], ["Ga", 0.1719, 0.3341, 0.634], ["Ga", 0.338, 0.6675, 0.6348], ["Ga", 0.3359, 0.1671, 0.6338], ["Ga", 0.5021, 0.5004, 0.634], ["Ga", 0.6703, 0.8344, 0.6331], ["Ga", 0.5045, 0.0006, 0.6327], ["Ga", 0.6686, 0.3323, 0.6325], ["Ga", 0.8353, 0.6666, 0.6326], ["Ga", 0.8381, 0.1669, 0.6335], ["N", 0.1703, 0.6653, 0.6194], ["N", 0.3357, 0.999, 0.6193], ["N", 0.171, 0.169, 0.6188], ["N", 0.3359, 0.5006, 0.6193], ["N", 0.5027, 0.8337, 0.6188], ["N", 0.5014, 0.3333, 0.619], ["N", 0.6685, 0.6669, 0.619], ["N", 0.8379, 0.001, 0.6188], ["N", 0.671, 0.1664, 0.6188], ["N", 0.8362, 0.4991, 0.6185], ["N", 0.0028, 0.8335, 0.619], ["N", 0.0045, 0.332, 0.6189], ["Ga", 0.1676, 0.6666, 0.5752], ["Ga", 0.3335, 0.9999, 0.5751], ["Ga", 0.1673, 0.1673, 0.5749], ["Ga", 0.3336, 0.5002, 0.5752], ["Ga", 0.5001, 0.833, 0.5749], ["Ga", 0.4998, 0.3333, 0.575], ["Ga", 0.6666, 0.6666, 0.5749], ["Ga", 0.8339, 0.0002, 0.5749], ["Ga", 0.6674, 0.1665, 0.5747], ["Ga", 0.8338, 0.4998, 0.5746], ["Ga", 0.0005, 0.8335, 0.5749], ["Ga", 0.0007, 0.333, 0.5749], ["N", 0.0, 0.5, 0.5603], ["N", 0.1667, 0.8333, 0.5603], ["N", 0.0, 0.0, 0.5603], ["N", 0.1667, 0.3333, 0.5603], ["N", 0.3333, 0.6667, 0.5603], ["N", 0.3333, 0.1667, 0.5603], ["N", 0.5, 0.5, 0.5603], ["N", 0.6667, 0.8333, 0.5603], ["N", 0.5, 0.0, 0.5603], ["N", 0.6667, 0.3333, 0.5603], ["N", 0.8333, 0.6667, 0.5603], ["N", 0.8333, 0.1667, 0.5603], ["Ga", 0.0, 0.5, 0.5161], ["Ga", 0.1667, 0.8333, 0.5161], ["Ga", 0.0, 0.0, 0.5161], ["Ga", 0.1667, 0.3333, 0.5161], ["Ga", 0.3333, 0.6667, 0.5161], ["Ga", 0.3333, 0.1667, 0.5161], ["Ga", 0.5, 0.5, 0.5161], ["Ga", 0.6667, 0.8333, 0.5161], ["Ga", 0.5, 0.0, 0.5161], ["Ga", 0.6667, 0.3333, 0.5161], ["Ga", 0.8333, 0.6667, 0.5161], ["Ga", 0.8333, 0.1667, 0.5161], ["N", 0.1667, 0.6667, 0.5017], ["N", 0.3333, 1.0, 0.5017], ["N", 0.1667, 0.1667, 0.5017], ["N", 0.3333, 0.5, 0.5017], ["N", 0.5, 0.8333, 0.5017], ["N", 0.5, 0.3333, 0.5017], ["N", 0.6667, 0.6667, 0.5017], ["N", 0.8333, 1.0, 0.5017], ["N", 0.6667, 0.1667, 0.5017], ["N", 0.8333, 0.5, 0.5017], ["N", 0.0, 0.8333, 0.5017], ["N", 1.0, 0.3333, 0.5017], ["Ga", 0.1667, 0.6667, 0.4575], ["Ga", 0.3333, 1.0, 0.4575], ["Ga", 0.1667, 0.1667, 0.4575], ["Ga", 0.3333, 0.5, 0.4575], ["Ga", 0.5, 0.8333, 0.4575], ["Ga", 0.5, 0.3333, 0.4575], ["Ga", 0.6667, 0.6667, 0.4575], ["Ga", 0.8333, 1.0, 0.4575], ["Ga", 0.6667, 0.1667, 0.4575], ["Ga", 0.8333, 0.5, 0.4575], ["Ga", 0.0, 0.8333, 0.4575], ["Ga", 1.0, 0.3333, 0.4575], ["N", 0.0, 0.5, 0.4431], ["N", 0.1667, 0.8333, 0.4431], ["N", 0.0, 0.0, 0.4431], ["N", 0.1667, 0.3333, 0.4431], ["N", 0.3333, 0.6667, 0.4431], ["N", 0.3333, 0.1667, 0.4431], ["N", 0.5, 0.5, 0.4431], ["N", 0.6667, 0.8333, 0.4431], ["N", 0.5, 0.0, 0.4431], ["N", 0.6667, 0.3333, 0.4431], ["N", 0.8333, 0.6667, 0.4431], ["N", 0.8333, 0.1667, 0.4431], ["Ga", 0.0, 0.5, 0.3989], ["Ga", 0.1667, 0.8333, 0.3989], ["Ga", 0.0, 0.0, 0.3989], ["Ga", 0.1667, 0.3333, 0.3989], ["Ga", 0.3333, 0.6667, 0.3989], ["Ga", 0.3333, 0.1667, 0.3989], ["Ga", 0.5, 0.5, 0.3989], ["Ga", 0.6667, 0.8333, 0.3989], ["Ga", 0.5, 0.0, 0.3989], ["Ga", 0.6667, 0.3333, 0.3989], ["Ga", 0.8333, 0.6667, 0.3989], ["Ga", 0.8333, 0.1667, 0.3989], ["N", 0.1667, 0.6667, 0.3844], ["N", 0.3333, 1.0, 0.3844], ["N", 0.1667, 0.1667, 0.3844], ["N", 0.3333, 0.5, 0.3844], ["N", 0.5, 0.8333, 0.3844], ["N", 0.5, 0.3333, 0.3844], ["N", 0.6667, 0.6667, 0.3844], ["N", 0.8333, 1.0, 0.3844], ["N", 0.6667, 0.1667, 0.3844], ["N", 0.8333, 0.5, 0.3844], ["N", 0.0, 0.8333, 0.3844], ["N", 1.0, 0.3333, 0.3844], ["H", 0.3333, 1.0, 0.3614], ["H", 0.1667, 0.1667, 0.3614], ["H", 0.3333, 0.5, 0.3614], ["H", 0.5, 0.8333, 0.3614], ["H", 0.6667, 0.6667, 0.3614], ["H", 0.6667, 0.1667, 0.3614], ["H", 0.8333, 0.5, 0.3614], ["H", 0.0, 0.8333, 0.3614], ["H", 1.0, 0.3333, 0.3614], ["Ga", 0.9965, 0.5014, 0.0007], ["Ga", 0.1632, 0.8307, 0.9991], ["Ga", 0.0009, 0.0017, 0.9999], ["Ga", 0.1629, 0.3319, 0.0001], ["Ga", 0.3295, 0.6646, 0.9989], ["Ga", 0.3273, 0.163, 0.0004], ["Ga", 0.4971, 0.4953, 0.9993], ["Ga", 0.6637, 0.8307, 0.9997], ["Ga", 0.4964, 0.9979, 0.9982], ["Ga", 0.6683, 0.3355, 0.0006], ["Ga", 0.8305, 0.669, 0.0022], ["Ga", 0.8281, 0.1625, 0.0003], ["N", 0.1649, 0.6644, 0.0145], ["N", 0.3316, 0.9984, 0.0138], ["N", 0.1639, 0.1668, 0.0151], ["N", 0.3306, 0.498, 0.0137], ["N", 0.4979, 0.8321, 0.0138], ["N", 0.4974, 0.3299, 0.0142], ["N", 0.661, 0.6647, 0.0146], ["N", 0.8307, 0.9968, 0.0139], ["N", 0.6626, 0.1651, 0.0139], ["N", 0.8314, 0.5023, 0.0156], ["N", 0.9994, 0.8351, 0.0147], ["N", 0.995, 0.3316, 0.0141], ["Ga", 0.1669, 0.6665, 0.0584], ["Ga", 0.3335, 0.9997, 0.0581], ["Ga", 0.1664, 0.1668, 0.0588], ["Ga", 0.3331, 0.5001, 0.0581], ["Ga", 0.4997, 0.8332, 0.058], ["Ga", 0.4997, 0.333, 0.0584], ["Ga", 0.6655, 0.6664, 0.0587], ["Ga", 0.8331, 0.9993, 0.0584], ["Ga", 0.6657, 0.1661, 0.0582], ["Ga", 0.8333, 0.5002, 0.0591], ["Ga", 0.0008, 0.834, 0.0586], ["Ga", 0.9995, 0.3332, 0.0584], ["N", 0.0, 0.5, 0.0731], ["N", 0.1667, 0.8333, 0.0731], ["N", 0.0, 0.0, 0.0731], ["N", 0.1667, 0.3333, 0.0731], ["N", 0.3333, 0.6667, 0.0731], ["N", 0.3333, 0.1667, 0.0731], ["N", 0.5, 0.5, 0.0731], ["N", 0.6667, 0.8333, 0.0731], ["N", 0.5, 0.0, 0.0731], ["N", 0.6667, 0.3333, 0.0731], ["N", 0.8333, 0.6667, 0.0731], ["N", 0.8333, 0.1667, 0.0731], ["Ga", 0.0, 0.5, 0.1173], ["Ga", 0.1667, 0.8333, 0.1173], ["Ga", 0.0, 0.0, 0.1173], ["Ga", 0.1667, 0.3333, 0.1173], ["Ga", 0.3333, 0.6667, 0.1173], ["Ga", 0.3333, 0.1667, 0.1173], ["Ga", 0.5, 0.5, 0.1173], ["Ga", 0.6667, 0.8333, 0.1173], ["Ga", 0.5, 0.0, 0.1173], ["Ga", 0.6667, 0.3333, 0.1173], ["Ga", 0.8333, 0.6667, 0.1173], ["Ga", 0.8333, 0.1667, 0.1173], ["N", 0.1667, 0.6667, 0.1317], ["N", 0.3333, 1.0, 0.1317], ["N", 0.1667, 0.1667, 0.1317], ["N", 0.3333, 0.5, 0.1317], ["N", 0.5, 0.8333, 0.1317], ["N", 0.5, 0.3333, 0.1317], ["N", 0.6667, 0.6667, 0.1317], ["N", 0.8333, 1.0, 0.1317], ["N", 0.6667, 0.1667, 0.1317], ["N", 0.8333, 0.5, 0.1317], ["N", 0.0, 0.8333, 0.1317], ["N", 1.0, 0.3333, 0.1317], ["Ga", 0.1667, 0.6667, 0.1759], ["Ga", 0.3333, 1.0, 0.1759], ["Ga", 0.1667, 0.1667, 0.1759], ["Ga", 0.3333, 0.5, 0.1759], ["Ga", 0.5, 0.8333, 0.1759], ["Ga", 0.5, 0.3333, 0.1759], ["Ga", 0.6667, 0.6667, 0.1759], ["Ga", 0.8333, 1.0, 0.1759], ["Ga", 0.6667, 0.1667, 0.1759], ["Ga", 0.8333, 0.5, 0.1759], ["Ga", 0.0, 0.8333, 0.1759], ["Ga", 1.0, 0.3333, 0.1759], ["N", 0.0, 0.5, 0.1903], ["N", 0.1667, 0.8333, 0.1903], ["N", 0.0, 0.0, 0.1903], ["N", 0.1667, 0.3333, 0.1903], ["N", 0.3333, 0.6667, 0.1903], ["N", 0.3333, 0.1667, 0.1903], ["N", 0.5, 0.5, 0.1903], ["N", 0.6667, 0.8333, 0.1903], ["N", 0.5, 0.0, 0.1903], ["N", 0.6667, 0.3333, 0.1903], ["N", 0.8333, 0.6667, 0.1903], ["N", 0.8333, 0.1667, 0.1903], ["Ga", 0.0, 0.5, 0.2345], ["Ga", 0.1667, 0.8333, 0.2345], ["Ga", 0.0, 0.0, 0.2345], ["Ga", 0.1667, 0.3333, 0.2345], ["Ga", 0.3333, 0.6667, 0.2345], ["Ga", 0.3333, 0.1667, 0.2345], ["Ga", 0.5, 0.5, 0.2345], ["Ga", 0.6667, 0.8333, 0.2345], ["Ga", 0.5, 0.0, 0.2345], ["Ga", 0.6667, 0.3333, 0.2345], ["Ga", 0.8333, 0.6667, 0.2345], ["Ga", 0.8333, 0.1667, 0.2345], ["N", 0.1667, 0.6667, 0.249], ["N", 0.3333, 1.0, 0.249], ["N", 0.1667, 0.1667, 0.249], ["N", 0.3333, 0.5, 0.249], ["N", 0.5, 0.8333, 0.249], ["N", 0.5, 0.3333, 0.249], ["N", 0.6667, 0.6667, 0.249], ["N", 0.8333, 1.0, 0.249], ["N", 0.6667, 0.1667, 0.249], ["N", 0.8333, 0.5, 0.249], ["N", 0.0, 0.8333, 0.249], ["N", 1.0, 0.3333, 0.249], ["H", 0.3333, 1.0, 0.272], ["H", 0.1667, 0.1667, 0.272], ["H", 0.3333, 0.5, 0.272], ["H", 0.5, 0.8333, 0.272], ["H", 0.6667, 0.6667, 0.272], ["H", 0.6667, 0.1667, 0.272], ["H", 0.8333, 0.5, 0.272], ["H", 0.0, 0.8333, 0.272], ["H", 1.0, 0.3333, 0.272], ["O", 0.8479, 0.1778, 0.6759], ["O", 0.325, 0.3448, 0.7294], ["O", 0.2236, 0.8671, 0.7816], ["O", 0.1646, 0.8181, 0.6755], ["O", 0.8823, 0.8156, 0.8475], ["O", 0.3457, 0.3076, 0.908], ["Sc", 0.9936, 0.645, 0.696], ["Sc", 0.493, 0.2986, 0.9358], ["O", 0.5109, 0.6946, 0.7298], ["Sc", 0.672, 0.1812, 0.7003], ["O", 0.5104, 0.171, 0.9019], ["O", 0.0115, 0.0118, 0.9576], ["Hf", 0.0679, 0.8605, 0.8752], ["O", 0.8499, 0.2853, 0.7334], ["O", 0.4865, 0.6047, 0.8912], ["O", 0.5783, 0.0609, 0.785], ["O", 0.4971, 0.4909, 0.9575], ["Sc", 0.4858, 0.6427, 0.9368], ["O", 0.3597, 0.7225, 0.7895], ["Sc", 0.0711, 0.3484, 0.8143], ["Sc", 0.2134, 0.7422, 0.8161], ["O", 0.6913, 0.0083, 0.7222], ["O", 0.5306, 0.5736, 0.7866], ["Hf", 0.1661, 0.1839, 0.9302], ["Sc", 0.6786, 0.7599, 0.8649], ["Sc", 0.4495, 0.3867, 0.7639], ["O", 0.5162, 0.7398, 0.8395], ["Sc", 0.7612, 0.2908, 0.8203], ["O", 0.2609, 0.3629, 0.8031], ["O", 0.7743, 0.9048, 0.9018], ["Hf", 0.4027, 0.0375, 0.7626], ["O", 0.1347, 0.3136, 0.9584], ["O", 0.3781, 0.8711, 0.8444], ["O", 0.8302, 0.4981, 0.721], ["O", 0.8264, 0.679, 0.9602], ["O", 0.7659, 0.1368, 0.8989], ["O", 0.38, 0.1901, 0.7836], ["O", 0.6174, 0.5229, 0.7386], ["O", 0.7296, 0.9132, 0.7823], ["Sc", 0.5139, 0.8397, 0.7013], ["Sc", 0.7015, 0.2752, 0.8854], ["Hf", 0.6773, 0.7156, 0.7573], ["O", 0.2084, 0.5524, 0.8408], ["O", 0.0406, 0.6854, 0.8459], ["O", 0.0727, 0.0215, 0.7878], ["Sc", 0.2967, 0.8161, 0.9319], ["O", 0.8058, 0.441, 0.8514], ["Hf", 0.9142, 0.098, 0.876], ["O", 0.1808, 0.3408, 0.6772], ["O", 0.8132, 0.1482, 0.9582], ["O", 0.6564, 0.4428, 0.9049], ["O", 0.3706, 0.6738, 0.676], ["O", 0.6406, 0.5731, 0.847], ["Sc", 0.3248, 0.9858, 0.6963], ["Sc", 0.8915, 0.9378, 0.8111], ["O", 0.0481, 0.2511, 0.9045], ["O", 0.8563, 0.8449, 0.7308], ["Sc", 0.7574, 0.0933, 0.763], ["Sc", 0.3883, 0.5837, 0.8107], ["O", 0.0065, 0.487, 0.6747], ["Hf", 0.0204, 0.3397, 0.7026], ["O", 0.6099, 0.1414, 0.8462], ["O", 0.0429, 0.0149, 0.8971], ["O", 0.8349, 0.6489, 0.674], ["O", 0.6775, 0.3622, 0.9589], ["O", 0.2494, 0.916, 0.8956], ["O", 0.6601, 0.3231, 0.6741], ["Hf", 0.2318, 0.1634, 0.8178], ["O", 0.5085, 0.0051, 0.6754], ["Sc", 0.9665, 0.3199, 0.9373], ["O", 0.8496, 0.7447, 0.7874], ["Sc", 0.3691, 0.7041, 0.8742], ["O", 0.0829, 0.5415, 0.7868], ["O", 0.8988, 0.4217, 0.9054], ["O", 0.7746, 0.4446, 0.7915], ["Sc", 0.8142, 0.6096, 0.8265], ["O", 0.3134, 0.1728, 0.9587], ["O", 0.6661, 0.827, 0.9558], ["Hf", 0.9081, 0.4667, 0.7592], ["O", 0.3974, 0.2534, 0.8479], ["O", 0.3407, 0.6691, 0.9569], ["O", 0.7587, 0.9733, 0.8435], ["O", 0.0514, 0.6855, 0.7415], ["O", 0.9444, 0.3157, 0.85], ["Sc", 0.368, 0.5179, 0.7029], ["O", 0.9671, 0.487, 0.9592], ["Sc", 0.6712, 0.4904, 0.6969], ["Sc", 0.1909, 0.1692, 0.7055], ["O", 0.5098, 0.1509, 0.7271], ["O", 0.9266, 0.7173, 0.9062], ["O", 0.1875, 0.6348, 0.8971], ["O", 0.1677, 0.5047, 0.7264], ["O", 0.043, 0.1453, 0.836], ["Sc", 0.2355, 0.6843, 0.7519], ["O", 0.8857, 0.2569, 0.791], ["O", 0.1992, 0.991, 0.8419], ["O", 0.6841, 0.8588, 0.6745], ["O", 0.1652, 0.8185, 0.9587], ["O", 0.3685, 0.869, 0.7297], ["Sc", 0.8823, 0.8507, 0.9326], ["O", 0.2098, 0.013, 0.7306], ["O", 0.499, 0.9826, 0.9562], ["O", 0.0136, 0.0168, 0.6747], ["O", 0.5063, 0.4988, 0.6757], ["Hf", 0.8316, 0.5316, 0.9341], ["Sc", 0.5723, 0.941, 0.8242], ["Sc", 0.3941, 0.062, 0.8653], ["O", 0.007, 0.1608, 0.7222], ["Hf", 0.8528, 0.9815, 0.7009], ["O", 0.4855, 0.8393, 0.907], ["Sc", 0.4981, 0.4241, 0.8758], ["Hf", 0.0259, 0.5155, 0.8687], ["O", 0.3147, 0.1434, 0.6751], ["Sc", 0.048, 0.8693, 0.7589], ["Hf", 0.6549, 0.9857, 0.9308]]}, "structure_after_r2scan": {"lattice_angstrom": [[9.567, 5.524, 0.0], [-9.567, 5.524, 0.0], [0.0, 0.0, 44.296]], "sites_fractional": [["Ga", 0.0014, 0.4991, 0.6329], ["Ga", 0.1692, 0.8343, 0.6332], ["Ga", 0.0051, 0.0046, 0.633], ["Ga", 0.1696, 0.3365, 0.6349], ["Ga", 0.3373, 0.6674, 0.6361], ["Ga", 0.3347, 0.1703, 0.6335], ["Ga", 0.5028, 0.5017, 0.6327], ["Ga", 0.6685, 0.8362, 0.633], ["Ga", 0.5026, 0.0026, 0.6329], ["Ga", 0.669, 0.3348, 0.6325], ["Ga", 0.8354, 0.6691, 0.6322], ["Ga", 0.837, 0.1695, 0.6337], ["N", 0.1707, 0.6669, 0.6198], ["N", 0.3354, 0.0025, 0.6192], ["N", 0.1697, 0.172, 0.6189], ["N", 0.335, 0.5015, 0.6197], ["N", 0.5003, 0.8344, 0.6194], ["N", 0.502, 0.3344, 0.6187], ["N", 0.6689, 0.6699, 0.6187], ["N", 0.8365, 0.003, 0.6189], ["N", 0.67, 0.168, 0.6189], ["N", 0.8362, 0.5014, 0.6183], ["N", 0.0033, 0.8368, 0.619], ["N", 0.0035, 0.3343, 0.6191], ["Ga", 0.1679, 0.6667, 0.5754], ["Ga", 0.3336, 0.0005, 0.575], ["Ga", 0.1672, 0.168, 0.575], ["Ga", 0.333, 0.5002, 0.5754], ["Ga", 0.4995, 0.833, 0.5752], ["Ga", 0.5, 0.3333, 0.5748], ["Ga", 0.6669, 0.6673, 0.5747], ["Ga", 0.8338, 0.0006, 0.575], ["Ga", 0.6673, 0.1667, 0.5748], ["Ga", 0.8338, 0.5001, 0.5746], ["Ga", 0.0006, 0.8341, 0.5748], ["Ga", 0.0008, 0.3333, 0.575], ["N", 0.0, 0.5, 0.5603], ["N", 0.1667, 0.8333, 0.5603], ["N", 0.0, 0.0, 0.5603], ["N", 0.1667, 0.3333, 0.5603], ["N", 0.3333, 0.6667, 0.5603], ["N", 0.3333, 0.1667, 0.5603], ["N", 0.5, 0.5, 0.5603], ["N", 0.6667, 0.8333, 0.5603], ["N", 0.5, 0.0, 0.5603], ["N", 0.6667, 0.3333, 0.5603], ["N", 0.8333, 0.6667, 0.5603], ["N", 0.8333, 0.1667, 0.5603], ["Ga", 0.0, 0.5, 0.5161], ["Ga", 0.1667, 0.8333, 0.5161], ["Ga", 0.0, 0.0, 0.5161], ["Ga", 0.1667, 0.3333, 0.5161], ["Ga", 0.3333, 0.6667, 0.5161], ["Ga", 0.3333, 0.1667, 0.5161], ["Ga", 0.5, 0.5, 0.5161], ["Ga", 0.6667, 0.8333, 0.5161], ["Ga", 0.5, 0.0, 0.5161], ["Ga", 0.6667, 0.3333, 0.5161], ["Ga", 0.8333, 0.6667, 0.5161], ["Ga", 0.8333, 0.1667, 0.5161], ["N", 0.1667, 0.6667, 0.5017], ["N", 0.3333, 1.0, 0.5017], ["N", 0.1667, 0.1667, 0.5017], ["N", 0.3333, 0.5, 0.5017], ["N", 0.5, 0.8333, 0.5017], ["N", 0.5, 0.3333, 0.5017], ["N", 0.6667, 0.6667, 0.5017], ["N", 0.8333, 1.0, 0.5017], ["N", 0.6667, 0.1667, 0.5017], ["N", 0.8333, 0.5, 0.5017], ["N", 0.0, 0.8333, 0.5017], ["N", 1.0, 0.3333, 0.5017], ["Ga", 0.1667, 0.6667, 0.4575], ["Ga", 0.3333, 1.0, 0.4575], ["Ga", 0.1667, 0.1667, 0.4575], ["Ga", 0.3333, 0.5, 0.4575], ["Ga", 0.5, 0.8333, 0.4575], ["Ga", 0.5, 0.3333, 0.4575], ["Ga", 0.6667, 0.6667, 0.4575], ["Ga", 0.8333, 1.0, 0.4575], ["Ga", 0.6667, 0.1667, 0.4575], ["Ga", 0.8333, 0.5, 0.4575], ["Ga", 0.0, 0.8333, 0.4575], ["Ga", 1.0, 0.3333, 0.4575], ["N", 0.0, 0.5, 0.4431], ["N", 0.1667, 0.8333, 0.4431], ["N", 0.0, 0.0, 0.4431], ["N", 0.1667, 0.3333, 0.4431], ["N", 0.3333, 0.6667, 0.4431], ["N", 0.3333, 0.1667, 0.4431], ["N", 0.5, 0.5, 0.4431], ["N", 0.6667, 0.8333, 0.4431], ["N", 0.5, 0.0, 0.4431], ["N", 0.6667, 0.3333, 0.4431], ["N", 0.8333, 0.6667, 0.4431], ["N", 0.8333, 0.1667, 0.4431], ["Ga", 0.0, 0.5, 0.3989], ["Ga", 0.1667, 0.8333, 0.3989], ["Ga", 0.0, 0.0, 0.3989], ["Ga", 0.1667, 0.3333, 0.3989], ["Ga", 0.3333, 0.6667, 0.3989], ["Ga", 0.3333, 0.1667, 0.3989], ["Ga", 0.5, 0.5, 0.3989], ["Ga", 0.6667, 0.8333, 0.3989], ["Ga", 0.5, 0.0, 0.3989], ["Ga", 0.6667, 0.3333, 0.3989], ["Ga", 0.8333, 0.6667, 0.3989], ["Ga", 0.8333, 0.1667, 0.3989], ["N", 0.1667, 0.6667, 0.3844], ["N", 0.3333, 1.0, 0.3844], ["N", 0.1667, 0.1667, 0.3844], ["N", 0.3333, 0.5, 0.3844], ["N", 0.5, 0.8333, 0.3844], ["N", 0.5, 0.3333, 0.3844], ["N", 0.6667, 0.6667, 0.3844], ["N", 0.8333, 1.0, 0.3844], ["N", 0.6667, 0.1667, 0.3844], ["N", 0.8333, 0.5, 0.3844], ["N", 0.0, 0.8333, 0.3844], ["N", 1.0, 0.3333, 0.3844], ["H", 0.3333, 1.0, 0.3614], ["H", 0.1667, 0.1667, 0.3614], ["H", 0.3333, 0.5, 0.3614], ["H", 0.5, 0.8333, 0.3614], ["H", 0.6667, 0.6667, 0.3614], ["H", 0.6667, 0.1667, 0.3614], ["H", 0.8333, 0.5, 0.3614], ["H", 0.0, 0.8333, 0.3614], ["H", 1.0, 0.3333, 0.3614], ["Ga", 0.9964, 0.4999, 0.0005], ["Ga", 0.1638, 0.8299, 0.9991], ["Ga", 0.0012, 0.0008, 0.0001], ["Ga", 0.1632, 0.331, 0.0001], ["Ga", 0.33, 0.6637, 0.999], ["Ga", 0.3284, 0.1629, 0.0005], ["Ga", 0.4974, 0.4951, 0.999], ["Ga", 0.6638, 0.8299, 0.9999], ["Ga", 0.4963, 0.9965, 0.9985], ["Ga", 0.6679, 0.335, 0.0006], ["Ga", 0.8307, 0.6675, 0.0018], ["Ga", 0.828, 0.1615, 0.0006], ["N", 0.1649, 0.6633, 0.0144], ["N", 0.3318, 0.9977, 0.0139], ["N", 0.1645, 0.1661, 0.0151], ["N", 0.3309, 0.4972, 0.0137], ["N", 0.4982, 0.8314, 0.014], ["N", 0.4979, 0.3301, 0.0142], ["N", 0.6618, 0.664, 0.0146], ["N", 0.8312, 0.9961, 0.0141], ["N", 0.6626, 0.1646, 0.0139], ["N", 0.8318, 0.5015, 0.0154], ["N", 0.9995, 0.8339, 0.0146], ["N", 0.9953, 0.3307, 0.0142], ["Ga", 0.1668, 0.6664, 0.0583], ["Ga", 0.3334, 0.9996, 0.0581], ["Ga", 0.1665, 0.1668, 0.0588], ["Ga", 0.3332, 0.4999, 0.058], ["Ga", 0.4997, 0.8332, 0.0581], ["Ga", 0.4997, 0.3332, 0.0583], ["Ga", 0.6656, 0.6663, 0.0586], ["Ga", 0.8331, 0.9992, 0.0584], ["Ga", 0.6656, 0.1661, 0.0582], ["Ga", 0.8333, 0.5002, 0.059], ["Ga", 0.0006, 0.8338, 0.0585], ["Ga", 0.9996, 0.3332, 0.0584], ["N", 0.0, 0.5, 0.0731], ["N", 0.1667, 0.8333, 0.0731], ["N", 0.0, 0.0, 0.0731], ["N", 0.1667, 0.3333, 0.0731], ["N", 0.3333, 0.6667, 0.0731], ["N", 0.3333, 0.1667, 0.0731], ["N", 0.5, 0.5, 0.0731], ["N", 0.6667, 0.8333, 0.0731], ["N", 0.5, 0.0, 0.0731], ["N", 0.6667, 0.3333, 0.0731], ["N", 0.8333, 0.6667, 0.0731], ["N", 0.8333, 0.1667, 0.0731], ["Ga", 0.0, 0.5, 0.1173], ["Ga", 0.1667, 0.8333, 0.1173], ["Ga", 0.0, 0.0, 0.1173], ["Ga", 0.1667, 0.3333, 0.1173], ["Ga", 0.3333, 0.6667, 0.1173], ["Ga", 0.3333, 0.1667, 0.1173], ["Ga", 0.5, 0.5, 0.1173], ["Ga", 0.6667, 0.8333, 0.1173], ["Ga", 0.5, 0.0, 0.1173], ["Ga", 0.6667, 0.3333, 0.1173], ["Ga", 0.8333, 0.6667, 0.1173], ["Ga", 0.8333, 0.1667, 0.1173], ["N", 0.1667, 0.6667, 0.1317], ["N", 0.3333, 1.0, 0.1317], ["N", 0.1667, 0.1667, 0.1317], ["N", 0.3333, 0.5, 0.1317], ["N", 0.5, 0.8333, 0.1317], ["N", 0.5, 0.3333, 0.1317], ["N", 0.6667, 0.6667, 0.1317], ["N", 0.8333, 1.0, 0.1317], ["N", 0.6667, 0.1667, 0.1317], ["N", 0.8333, 0.5, 0.1317], ["N", 0.0, 0.8333, 0.1317], ["N", 1.0, 0.3333, 0.1317], ["Ga", 0.1667, 0.6667, 0.1759], ["Ga", 0.3333, 1.0, 0.1759], ["Ga", 0.1667, 0.1667, 0.1759], ["Ga", 0.3333, 0.5, 0.1759], ["Ga", 0.5, 0.8333, 0.1759], ["Ga", 0.5, 0.3333, 0.1759], ["Ga", 0.6667, 0.6667, 0.1759], ["Ga", 0.8333, 1.0, 0.1759], ["Ga", 0.6667, 0.1667, 0.1759], ["Ga", 0.8333, 0.5, 0.1759], ["Ga", 0.0, 0.8333, 0.1759], ["Ga", 1.0, 0.3333, 0.1759], ["N", 0.0, 0.5, 0.1903], ["N", 0.1667, 0.8333, 0.1903], ["N", 0.0, 0.0, 0.1903], ["N", 0.1667, 0.3333, 0.1903], ["N", 0.3333, 0.6667, 0.1903], ["N", 0.3333, 0.1667, 0.1903], ["N", 0.5, 0.5, 0.1903], ["N", 0.6667, 0.8333, 0.1903], ["N", 0.5, 0.0, 0.1903], ["N", 0.6667, 0.3333, 0.1903], ["N", 0.8333, 0.6667, 0.1903], ["N", 0.8333, 0.1667, 0.1903], ["Ga", 0.0, 0.5, 0.2345], ["Ga", 0.1667, 0.8333, 0.2345], ["Ga", 0.0, 0.0, 0.2345], ["Ga", 0.1667, 0.3333, 0.2345], ["Ga", 0.3333, 0.6667, 0.2345], ["Ga", 0.3333, 0.1667, 0.2345], ["Ga", 0.5, 0.5, 0.2345], ["Ga", 0.6667, 0.8333, 0.2345], ["Ga", 0.5, 0.0, 0.2345], ["Ga", 0.6667, 0.3333, 0.2345], ["Ga", 0.8333, 0.6667, 0.2345], ["Ga", 0.8333, 0.1667, 0.2345], ["N", 0.1667, 0.6667, 0.249], ["N", 0.3333, 1.0, 0.249], ["N", 0.1667, 0.1667, 0.249], ["N", 0.3333, 0.5, 0.249], ["N", 0.5, 0.8333, 0.249], ["N", 0.5, 0.3333, 0.249], ["N", 0.6667, 0.6667, 0.249], ["N", 0.8333, 1.0, 0.249], ["N", 0.6667, 0.1667, 0.249], ["N", 0.8333, 0.5, 0.249], ["N", 0.0, 0.8333, 0.249], ["N", 1.0, 0.3333, 0.249], ["H", 0.3333, 1.0, 0.272], ["H", 0.1667, 0.1667, 0.272], ["H", 0.3333, 0.5, 0.272], ["H", 0.5, 0.8333, 0.272], ["H", 0.6667, 0.6667, 0.272], ["H", 0.6667, 0.1667, 0.272], ["H", 0.8333, 0.5, 0.272], ["H", 0.0, 0.8333, 0.272], ["H", 1.0, 0.3333, 0.272], ["O", 0.8442, 0.1825, 0.6761], ["O", 0.3062, 0.3561, 0.7306], ["O", 0.2422, 0.8975, 0.7794], ["O", 0.1692, 0.8283, 0.675], ["O", 0.8867, 0.8107, 0.8475], ["O", 0.3489, 0.2994, 0.9076], ["Sc", 1.0, 0.6582, 0.6953], ["Sc", 0.4954, 0.2861, 0.9345], ["O", 0.5109, 0.7125, 0.7311], ["Sc", 0.6685, 0.184, 0.7004], ["O", 0.5211, 0.161, 0.9021], ["O", 0.0124, 0.0091, 0.9579], ["Hf", 0.0675, 0.8541, 0.8758], ["O", 0.8351, 0.2907, 0.733], ["O", 0.4929, 0.6016, 0.8905], ["O", 0.6072, 0.0852, 0.7847], ["O", 0.4983, 0.4927, 0.9573], ["Sc", 0.487, 0.6419, 0.9363], ["O", 0.3548, 0.7344, 0.7911], ["Sc", 0.0737, 0.3168, 0.8197], ["Sc", 0.2111, 0.78, 0.8168], ["O", 0.6869, 0.0144, 0.7222], ["O", 0.5218, 0.5763, 0.7859], ["Hf", 0.1682, 0.1799, 0.9304], ["Sc", 0.6805, 0.7509, 0.8644], ["Sc", 0.4327, 0.3869, 0.7647], ["O", 0.5175, 0.7327, 0.8385], ["Sc", 0.7627, 0.2836, 0.8171], ["O", 0.2673, 0.3526, 0.8032], ["O", 0.7732, 0.8967, 0.9018], ["Hf", 0.431, 0.0546, 0.7629], ["O", 0.1346, 0.3091, 0.9586], ["O", 0.3889, 0.8711, 0.8455], ["O", 0.8329, 0.522, 0.7233], ["O", 0.8279, 0.6744, 0.96], ["O", 0.7697, 0.1316, 0.8999], ["O", 0.3882, 0.1952, 0.7833], ["O", 0.5889, 0.5264, 0.7345], ["O", 0.7282, 0.9163, 0.7825], ["Sc", 0.5065, 0.8473, 0.7014], ["Sc", 0.7106, 0.2689, 0.8832], ["Hf", 0.6732, 0.7204, 0.7581], ["O", 0.2001, 0.5247, 0.8404], ["O", 0.0443, 0.6826, 0.8486], ["O", 0.0696, 0.0227, 0.7884], ["Sc", 0.2969, 0.8112, 0.9319], ["O", 0.816, 0.4333, 0.8493], ["Hf", 0.9141, 0.092, 0.8768], ["O", 0.17, 0.3455, 0.678], ["O", 0.8119, 0.1444, 0.9586], ["O", 0.6567, 0.4342, 0.9039], ["O", 0.3686, 0.6701, 0.6776], ["O", 0.6479, 0.5657, 0.8468], ["Sc", 0.3208, 0.0009, 0.697], ["Sc", 0.8882, 0.9277, 0.8111], ["O", 0.0504, 0.2453, 0.905], ["O", 0.8499, 0.8523, 0.7307], ["Sc", 0.7877, 0.1102, 0.7607], ["Sc", 0.377, 0.5855, 0.8101], ["O", 0.0034, 0.4921, 0.6749], ["Hf", 0.0114, 0.3473, 0.7037], ["O", 0.6156, 0.1365, 0.8453], ["O", 0.0448, 0.0095, 0.8978], ["O", 0.8381, 0.6561, 0.6735], ["O", 0.6769, 0.3602, 0.9589], ["O", 0.2508, 0.9121, 0.8958], ["O", 0.6688, 0.332, 0.6741], ["Hf", 0.24, 0.1521, 0.8174], ["O", 0.503, 0.011, 0.6753], ["Sc", 0.9659, 0.3138, 0.937], ["O", 0.8373, 0.7406, 0.7874], ["Sc", 0.374, 0.7035, 0.8737], ["O", 0.0738, 0.6135, 0.7889], ["O", 0.9028, 0.4185, 0.9048], ["O", 0.7748, 0.4396, 0.7907], ["Sc", 0.8213, 0.602, 0.8255], ["O", 0.3169, 0.1708, 0.9589], ["O", 0.6656, 0.8257, 0.9563], ["Hf", 0.9215, 0.488, 0.7583], ["O", 0.3962, 0.2372, 0.849], ["O", 0.3418, 0.6676, 0.9572], ["O", 0.7613, 0.9673, 0.8432], ["O", 0.0603, 0.7237, 0.7381], ["O", 0.938, 0.292, 0.8528], ["Sc", 0.406, 0.5334, 0.7047], ["O", 0.9657, 0.4813, 0.9592], ["Sc", 0.6771, 0.4966, 0.6967], ["Sc", 0.182, 0.1814, 0.7042], ["O", 0.5058, 0.1653, 0.726], ["O", 0.927, 0.7137, 0.9063], ["O", 0.1922, 0.6284, 0.8961], ["O", 0.1055, 0.506, 0.7341], ["O", 0.0541, 0.1374, 0.8385], ["Sc", 0.2299, 0.7124, 0.7543], ["O", 0.9117, 0.2703, 0.7909], ["O", 0.2041, 0.9686, 0.8392], ["O", 0.6767, 0.8609, 0.6743], ["O", 0.1671, 0.8163, 0.9588], ["O", 0.3736, 0.8876, 0.73], ["Sc", 0.8842, 0.8471, 0.9327], ["O", 0.1959, 0.0287, 0.7275], ["O", 0.4983, 0.9801, 0.9565], ["O", 0.0084, 0.027, 0.6745], ["O", 0.5157, 0.5023, 0.674], ["Hf", 0.8315, 0.5258, 0.9335], ["Sc", 0.5801, 0.9369, 0.8226], ["Sc", 0.4011, 0.0537, 0.866], ["O", 0.9895, 0.163, 0.7244], ["Hf", 0.8448, 0.9855, 0.7002], ["O", 0.4849, 0.8315, 0.9076], ["Sc", 0.5003, 0.4195, 0.8754], ["Hf", 0.0314, 0.5067, 0.8677], ["O", 0.3137, 0.1577, 0.6748], ["Sc", 0.0483, 0.8884, 0.7551], ["Hf", 0.6535, 0.9824, 0.9313]]}, "definitions": "The barrier for holes is the channel's valence edge less the insulator's, and that for electrons is the insulator's conduction edge less the channel's. By our own rule, the glass's valence edge passes over one filled level for every 20 anions, which in oxides usually puts it 0.2 to 0.7 eV under the highest, and with nitrogen can put it further. Its conduction edge passes over up to as many empty levels that are spread over fewer than ten atoms.", "run_times": ["r²SCAN and HSE06 on the channel's crystal (4 atoms): 11 s on 16 vCPUs (Intel Xeon).", "melt, quench and vibrations of the glass with PET-MAD, 6 runs (106 atoms): 2,144 to 2,496 s each on 4 vCPUs (AMD EPYC).", "r²SCAN relaxation of the glass in the DFT code, 6 runs (106 atoms): 123 to 432 s each on 16 vCPUs (AMD EPYC).", "levels of the glass in the DFT code, once with HSE06 and twice with dielectric-dependent PBE0, 6 runs (106 atoms): 331 to 593 s each on 16 vCPUs (AMD EPYC).", "melt and quench of the insulator on the channel with PET-MAD, 10 runs (283 atoms): 889 to 1,781 s each on 16 vCPUs (AMD EPYC, Intel Xeon).", "r²SCAN relaxation of the stack in the DFT code, 10 runs (373 atoms): 397 to 949 s each on 16 vCPUs (AMD EPYC, Intel Xeon)."]}